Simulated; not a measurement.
{"title": "A matched pair for the selective deposition of Ru: Ru(tmm)(CO)₃, with IiPr as the inhibitor, on Cu(111) and on SiOCH", "precursor": "Ru(tmm)(CO)₃ [tricarbonyl(trimethylenemethane)ruthenium]", "inhibitor": "IiPr [1,3-diisopropylimidazol-2-ylidene]", "series": ["Selective deposition: Ru(tmm)(CO)₃ [tricarbonyl(trimethylenemethane)ruthenium], after each inhibitor, on two surfaces. The first is bare Cu(111), and the second is methylated amorphous SiO₂ (a model of SiOCH), with 2.8 Si–CH₃ and 1.4 OH per nm²"], "method": "Plane-wave PAW DFT, on periodic slabs. Learned potentials quenched any glass and proposed the poses and paths, and r²SCAN+rVV10 refined the lowest, so it gives the structures, bond lengths and charges. The other functionals' energies are single points on those structures, with hybrids only where the slab has a gap. A lower pose or path may exist, and only a few sorts of first reaction were searched. On a layer those were up to three sorts at what is left of the surface, and one attack on the inhibitor.", "known_errors": "Such calculations failed our test of whether they predict a measured selectivity. A kinetic rule, which we fixed beforehand, turned their energies into a call of growth on one surface, on the other, or with no selectivity. It was right for 22 of 50 published cases (44%), where always saying “no selectivity” is right for 25. Of the 25 selective cases it got 6 and had 3 backwards, and it called 9 of the other 25 selective. Where all the functionals agreed it was right for 19 of 38. On 24 further cases it got 11, as does that same guess. This tests the slabs, the energies and that rule together, and says nothing of any one energy's accuracy. The simpler comparisons of rates that are given here weren't tested themselves, and neither they nor the methods' agreement should be read as a forecast of whether or where a film grows. Each surface is one small, ideal patch, which is taken to stay as it is. A rate is that of the most reactive site that was found, however scarce, so a face with few such sites can seem as reactive as one with many. Steps, grain boundaries, dirt, later reactions, the precursor's decomposition in the gas and the growth of nuclei are left out, so a ratio of first steps' rates isn't a film's selectivity. This method's transition states missed our check against measurements: r²SCAN+rVV10 put 18 of 19, mostly of small molecules on silicon and metals, lower against the gas than experiments do, and was off by 0.38 eV on average (76% of their mean size, or 3.7 decades in a rate at 250 °C), and rev-vdW-DF2 by 0.30 eV (59%). A second check judged r²SCAN+rVV10's mean errors by pass marks that we fixed beforehand. Its measurements are mostly of small molecules, and its desorptions mostly of weakly bound ones, near 200 K. The 55 free-energy barriers to desorption from metals were 22% off, mostly too high, which passes, but is no better than guessing one value for all (rev-vdW-DF2 was 30% off, mostly too low, and misses). Without Au and Ag r²SCAN+rVV10's error is 32%, which would miss. The 31 on bare oxides and graphite were 18% off, which passes (rev-vdW-DF2 was 29% off, and misses). The 20 prefactors of desorption were 1.5 decades off, mostly too high, which only just passes, but is no better than guessing one value for all. The 16 free-energy barriers to a first reaction on metals were 26% off, mostly too low, which misses (rev-vdW-DF2 was 26% off, mostly too low, and misses). The 14 free-energy barriers to a layer's decomposition on metals were 51% off, mostly too high, which misses, and is no better than guessing one value for all (rev-vdW-DF2 was 50% off, and misses). The worst was four times too high, in a perfect layer that left its fragments no free site, and 3 more layers gave no value. The 10 chances that a precursor reacts at a collision were 4.2 decades off, too high in 8, which misses, and is no better than guessing one value for all (rev-vdW-DF2 was 4.0 decades off, too high in 8, and misses). About half of those references are our estimates from the dose that saturates a face, whereas the calculation is for its best site. The 12 chances that H₂ or CH₄ reacts at a collision with a metal were 1.6 decades off, too high in 12, which passes (rev-vdW-DF2 was 1.0 decades off, too high in 10, and passes). The 43 full layers' densities were 27% off, which misses. On metals the outcome was right for 42 of 43 molecules that react on heating, and 18 of 27 that leave whole, which misses. Another 5 of its slowest cases hadn't ended. No rate was checked for a precursor of Mo, Ru or Hf, on a native oxide, or for any precursor on a layer. The SiOCH slab may not be in its lowest form. ", "definitions": "Energies are electronic ones, in eV, with no zero-point term. A binding energy, a top and a reaction energy count from the surface and the molecule apart, and are negative where they lie lower. A reaction's top is its highest saddle, or what stands in for one, and its products may lie higher still. Its barrier is that top above the whole molecule's bound state, as it's given. No barrier was searched between that state and the gas or a path's start, so the desorption barrier is taken as the binding's size. A reaction's values are those of the site where its path was followed, and its product may lie lower at another. A table of the fastest reaction's rates takes each method's own fastest at each temperature. But on a layer each reaction's way in from the gas was followed too, and gives the top where it's the harder step. A star marks what is bound to the surface, and ·H a molecule or ligand that has taken up a hydrogen.", "rates": {"about": "Rates are by transition-state theory, from each named method's energies on r²SCAN+rVV10's structures, with a value for each temperature. The spread is the range of the methods' logarithms. rev-vdW-DF2 and optB88-vdW are close kin, so their agreement shows little. Gases are ideal, with their translation, rigid rotation, symmetry number and spin. Calculated vibrations are r²SCAN+rVV10's harmonic ones, of the whole molecule and of the surface's light atoms that it engages. A small imaginary one counts as real, and any under 50 cm⁻¹ is raised to that. Estimated vibrations come from a rule of ours, which turns a gas's rigid motions into soft vibrations and is fitted to calculated ones, so their prefactors are only typical ones. On 919 calculated states, most of them outside that fit, it misses the free energy's thermal part by 12% on average (about 13-fold in a rate at 280 °C), and by far more with bulky ligands, so it's shifted to match a like calculated state where there is one. For a bulky precursor that is bonded or reacting on an insulator's layer, that shift instead comes from fits of ours to how tightly its structure is held, made on about 4,000 calculated states. With each face left out in turn, they miss those states' thermal part by 5% on average (about threefold in a rate at 250 °C). They're less sure in the most crowded states, and at a top that is no saddle. On a conductor's layer the same fits are used, and are less sure, since they were made on insulators. They're corrected there by half of their mean miss on the clean face, for that precursor or else for others. Every site is taken to cover 0.2 nm², to match the calculated one, to ignore its neighbours and to trap each molecule that strikes it while it's empty. Desorption follows from that by detailed balance. “At once” marks a constant over kT/h, about 10¹³ s⁻¹, where this theory fails and no spread is given. A reaction's rate is how fast an unreacted site is converted for good, if that were its only reaction. A product can fall back until its by-product leaves, or until a further step uses it up, which is assumed to take a second. Only the time that a site spends unreacted is counted, unless a reaction's note says otherwise, so a rate can exceed that step's. A reaction with no barrier, whose product lies below the bound molecule, is taken straight from the gas, with no wait as that molecule, so its rate is an upper limit. An H atom that splits off an arriving molecule on a metal is assumed not to return. The rate includes the wait for a molecule, so it can't exceed the collisions, and methods that all reach that limit may still differ on the barrier. Tunnelling, other conformers and a weakly bound molecule's free gliding are left out, so the spread isn't the whole error. These are single steps on an ideal face, and not rates of growth.", "celsius": [150, 250, 350], "pressures_Pa": {"precursor": 10, "inhibitor": 100}}, "surfaces": {"Cu(111)": {"is": "bare Cu(111)", "work_function_eV": {"r²SCAN+rVV10": 4.93}}, "SiOCH": {"is": "methylated amorphous SiO₂ (a model of SiOCH), with 2.8 Si–CH₃ and 1.4 OH per nm²", "note": "This is one patch of 1.5 nm² of one glass, whose sites differ from each other and from other patches'. It has strained small rings, and hollows about 5 Å deep. Its methyls are all on top, where a real low-k film also has them inside, and often pores.", "slab's_band_edges_from_the_vacuum_eV": {"r²SCAN+rVV10": {"highest_filled": -7.73, "lowest_empty": -1.43}, "HSE06-D3(BJ)": {"highest_filled": -8.57, "lowest_empty": -1.24}}}}, "precursor_on_the_clean_surfaces": {"Cu(111)": {"cell": "0.88 nm², 64 atoms before the gas, 4×4 k-points and 540 eV", "doubts": ["Some of these results are doubtful; see the notes after them."], "whole_molecule": {"held_by": "3 bonds between its C and the face's Cu and 3 bonds between its Ru and the face's Cu", "shortest_distances_Å": {"its C to the face's Cu": 1.97, "its Ru to the face's Cu": 2.8}, "its_most_stretched_bond": "Ru–C, by 7%", "bader_charge_of_the_bound_molecule_e": -0.49, "binding_energy_eV": {"r²SCAN+rVV10": -0.74, "rev-vdW-DF2": -0.19, "optB88-vdW": -0.2, "spread": "0.55 eV (74%)"}, "vibrations": "calculated", "desorption": {"log10_prefactor_per_second_at_250_C": 18.4, "log10_rate_constant_per_second": {"r²SCAN+rVV10": [10.4, 11.9, 12.9], "rev-vdW-DF2": ["at once", "at once", "at once"], "optB88-vdW": ["at once", "at once", "at once"]}}}, "fastest_reaction_by_r²SCAN+rVV10_at_250_C": {"equation": "Ru(tmm)(CO)₃ → Ru(tmm)(CO)₂* + CO*", "doubts": ["Its top is the highest structure on the lowest way through all that DFT's search calculated, and may be no true saddle.", "Some of these results are doubtful; see the notes after them."], "sort": "scission of its Ru–CO bond", "lengths_at_its_top_Å": {"Ru–C, parting": 2.1}, "bader_charge_of_the_gas's_atoms_at_its_end_e": -0.65, "reaction_energy_eV": {"r²SCAN+rVV10": -1.67, "rev-vdW-DF2": -1.08, "optB88-vdW": -1.12, "spread": "0.59 eV (35%)"}, "vibrations": "calculated", "log10_prefactor_per_second_at_250_C": 13.4, "notes_on_the_results": {"doubts": ["An approximate top stands in for its transition state, so its rate is rough. By r²SCAN+rVV10 at 250 °C its product mostly falls back, so its rate rests on the assumed further step, and would be higher if that is quicker, as when its parts move apart on the metal or one of them desorbs."]}}, "other_reactions": [{"equation": "Ru(tmm)(CO)₃ → Ru(CO)₃* + tmm*", "doubts": ["Some of these results are doubtful; see the notes after them."], "r²SCAN+rVV10": {"reaction_energy_eV": -1.66}, "notes_on_the_results": {"doubts": ["At 250 °C its product mostly falls back.", "One of its bonds parts where no saddle was located, so its saddle is that of another stage.", "Its saddle is very loose, or another motion's.", "On its path the molecule comes near its periodic image, so the values include that contact."]}}, {"equation": "Ru(tmm)(CO)₃ → C₇H₅O₃Ru* + H*, by C–H scission", "r²SCAN+rVV10": {"reaction_energy_eV": -0.54}}], "notes_on_the_results": {"doubts": ["The lowest pose, at -1.38 eV in r²SCAN+rVV10, has one of the molecule's own bonds open. It isn't taken as the bound molecule, as a reaction's path opens such a bond on its way. That can be easy, and a molecule that settles in that pose is held more firmly, and may face higher barriers, than is given."]}}, "SiOCH": {"whole_molecule": {"held_by": "1 hydrogen bond between its O and the face's H", "shortest_distances_Å": {"its O to the face's H": 2.1}, "bader_charge_of_the_bound_molecule_e": 0.0, "binding_energy_eV": {"r²SCAN+rVV10": -0.62, "rev-vdW-DF2": -0.55, "optB88-vdW": -0.78, "HSE06-D3(BJ)": -0.7, "ωB97M-V": -0.64, "spread": "0.23 eV (37%)"}, "vibrations": "calculated", "desorption": {"log10_prefactor_per_second_at_250_C": 17.4, "log10_rate_constant_per_second": {"r²SCAN+rVV10": [11.4, 12.6, "at once"], "rev-vdW-DF2": [12.3, "at once", "at once"], "optB88-vdW": [9.5, 11.0, 12.0], "HSE06-D3(BJ)": [10.5, 11.8, 12.7], "ωB97M-V": [11.2, 12.4, "at once"], "spread": [2.8, null, null]}}}, "fastest_reaction_by_r²SCAN+rVV10_at_250_C": {"equation": "O–H* + Ru(tmm)(CO)₃ → O–Ru(CO)₃(tmm·H)*", "doubts": ["Some of these results are doubtful; see the notes after them."], "sort": "addition of the face's O–H to its tmm ligand and its Ru", "lengths_at_its_top_Å": {"O–H, parting": 0.99, "H–C, forming": 1.87, "Ru–O, forming": 2.7}, "bader_charge_of_the_gas's_atoms_at_its_end_e": 0.73, "reaction_energy_eV": {"r²SCAN+rVV10": -0.94, "rev-vdW-DF2": -0.77, "optB88-vdW": -1.09, "HSE06-D3(BJ)": -0.95, "ωB97M-V": -1.05, "spread": "0.32 eV (34%)"}, "vibrations": "calculated", "log10_prefactor_per_second_at_250_C": 13.0, "notes_on_the_results": {"doubts": ["By r²SCAN+rVV10 at 250 °C its product mostly falls back, so its rate rests on the assumed further step, and would be higher if that is quicker.", "Its saddle is very loose, or another motion's.", "Its reaction energy is that of a lower form of the product, to which no way was calculated."]}}, "other_reactions": [{"equation": "Ru(tmm)(CO)₃ → Ru(tmm)(CO)₂* + CO", "r²SCAN+rVV10": {"reaction_energy_with_the_by_product_in_the_gas_eV": 1.17}}]}}, "inhibitor_on_the_clean_surfaces": {"Cu(111)": {"cell": "1.48 nm², 108 atoms before the gas, 3×3 k-points and 510 eV", "whole_molecule": {"held_by": "1 bond between its C and the face's Cu", "shortest_distances_Å": {"its C to the face's Cu": 2.0}, "bader_charge_of_the_bound_molecule_e": 0.12, "binding_energy_eV": {"r²SCAN+rVV10": -2.29, "rev-vdW-DF2": -1.95, "optB88-vdW": -2.1, "spread": "0.34 eV (15%)"}, "vibrations": "calculated", "desorption": {"log10_prefactor_per_second_at_250_C": 17.9, "log10_rate_constant_per_second": {"r²SCAN+rVV10": [-8.6, -3.5, -0.1], "rev-vdW-DF2": [-4.5, -0.2, 2.7], "optB88-vdW": [-6.4, -1.7, 1.4], "spread": [4.1, 3.3, 2.8]}}}, "fastest_reaction_by_r²SCAN+rVV10_at_250_C": {"equation": "IiPr → C₉H₁₅N₂* + H*, by C–H scission", "doubts": ["Some of these results are doubtful; see the notes after them."], "sort": "scission of one of its C–H bonds", "lengths_at_its_top_Å": {"C–H, parting": 1.69}, "bader_charge_of_the_gas's_atoms_at_its_end_e": -0.52, "reaction_energy_eV": {"r²SCAN+rVV10": -1.72, "rev-vdW-DF2": -1.18, "optB88-vdW": -1.25, "spread": "0.54 eV (31%)"}, "vibrations": "calculated", "log10_prefactor_per_second_at_250_C": 12.5, "notes_on_the_results": {"doubts": ["By r²SCAN+rVV10 at 250 °C its H could return within a second, so its rate holds only if that H is carried off.", "Its reaction energy is that of a lower form of the product, to which no way was calculated."]}}}, "SiOCH": {"whole_molecule": {"held_by": "1 bond between its C and the face's Si", "shortest_distances_Å": {"its C to the face's Si": 1.98}, "bader_charge_of_the_bound_molecule_e": 0.09, "binding_energy_eV": {"r²SCAN+rVV10": -0.94, "rev-vdW-DF2": -0.86, "optB88-vdW": -1.13, "HSE06-D3(BJ)": -1.01, "ωB97M-V": -0.96, "spread": "0.27 eV (29%)"}, "vibrations": "calculated", "desorption": {"log10_prefactor_per_second_at_250_C": 18.6, "log10_rate_constant_per_second": {"r²SCAN+rVV10": [10.9, 12.1], "rev-vdW-DF2": [10.0, 11.7, 12.8], "optB88-vdW": [6.8, 9.0, 10.6], "HSE06-D3(BJ)": [8.3, 10.3, 11.6], "ωB97M-V": [8.8, 10.7, 12.0]}}}, "fastest_reaction_by_r²SCAN+rVV10_at_250_C": {"equation": "O–H* + IiPr → O* and (IiPr·H)*", "doubts": ["Some of these results are doubtful; see the notes after them."], "sort": "protonation of its carbene by the face's O–H", "bader_charge_of_the_gas's_atoms_at_its_end_e": 0.53, "reaction_energy_eV": {"r²SCAN+rVV10": -1.57, "rev-vdW-DF2": -1.55, "optB88-vdW": -1.92, "HSE06-D3(BJ)": -1.64, "ωB97M-V": -1.56, "spread": "0.37 eV (24%)"}, "vibrations": "calculated", "notes_on_the_results": {"doubts": ["No barrier was found on the path to its product. By r²SCAN+rVV10 at 250 °C its product mostly falls back, so its rate rests on the assumed further step, and would be higher if that is quicker."]}}}}, "inhibitor_layers": {"Cu(111)": {"form": "a layer of whole IiPr molecules (IiPr → IiPr*)", "molecules_in_the_cell": 2, "molecules_per_nm2": 1.3, "height_Å": 5.4, "bonds_to_the_face": {"C–Cu": {"for_each_molecule": 1.0, "mean_Å": 2.01}}, "share_of_the_face_hidden_from_above": 0.72, "widest_opening_from_above_Å": 2.8, "widest_opening_with_one_missing_Å": 7.0, "energy_of_adding_the_first_eV": {"r²SCAN+rVV10": -2.29, "rev-vdW-DF2": -1.96, "optB88-vdW": -2.12, "spread": "0.33 eV (14%)"}}, "SiOCH": {"form": "a layer of C₉H₁₇N₂ from IiPr, in place of some of the face's H (IiPr + H* → C₉H₁₇N₂*)", "doubts": ["Some of these results are doubtful; see the notes after them."], "molecules_in_the_cell": 1, "molecules_per_nm2": 0.7, "height_Å": 3.5, "share_of_the_face_hidden_from_above": 0.36, "widest_opening_from_above_Å": 7.6, "face's_protons_left_in_the_cell": {"O–H": 1}, "energy_of_adding_the_first_eV": {"r²SCAN+rVV10": -1.56, "rev-vdW-DF2": -1.56, "optB88-vdW": -1.92, "HSE06-D3(BJ)": -1.64, "ωB97M-V": -1.56, "spread": "0.36 eV (23%)"}, "notes_on_the_results": {"doubts": ["The layer that we call full hides 36% of the face, not counting the face's own groups, and has an opening 7.6 Å wide. One more molecule can be added, and only our criterion on its energy stops the layer there."]}}}, "precursor_on_a_full_layer": {"Cu(111)": {"note": "These take the layer as given, though r²SCAN+rVV10 doesn't show it to stay at 350 °C.", "cell": "1.48 nm², with 162 atoms in the slab and its layer, 2×2 k-points and a cutoff of 540 eV", "not_searched": ["The clean face's reaction Ru(tmm)(CO)₃ → C₇H₅O₃Ru* + H*, by C–H scission wasn't searched here."], "whole_molecule": {"held_by": "no bond or hydrogen bond, going by distances", "shortest_distances_Å": {"its O to the face's Cu": 3.25}, "height_of_its_Ru_above_the_undisturbed_layer's_highest_heavy_atom_Å": 1.6, "bader_charge_of_the_bound_molecule_e": -0.04, "binding_energy_eV": {"r²SCAN+rVV10": -0.48, "rev-vdW-DF2": -0.4, "optB88-vdW": -0.64, "spread": "0.24 eV (50%)"}, "vibrations": "estimated", "desorption": {"log10_rate_constant_per_second": {"r²SCAN+rVV10": ["at once", "at once", "at once"], "rev-vdW-DF2": ["at once", "at once", "at once"], "optB88-vdW": [11.2, 12.5, "at once"]}}}}, "SiOCH": {"note": "These take the layer as given, though r²SCAN+rVV10 doesn't show it to stay at 150 or 250 or 350 °C.", "whole_molecule": {"held_by": "no bond or hydrogen bond, going by distances", "shortest_distances_Å": {"its C to the face's H": 2.65}, "height_of_its_Ru_above_the_undisturbed_layer's_highest_heavy_atom_Å": 0.6, "bader_charge_of_the_bound_molecule_e": 0.0, "binding_energy_eV": {"r²SCAN+rVV10": -0.55, "rev-vdW-DF2": -0.51, "optB88-vdW": -0.76, "HSE06-D3(BJ)": -0.63, "ωB97M-V": -0.6, "spread": "0.25 eV (45%)"}, "vibrations": "estimated", "desorption": {"log10_rate_constant_per_second": {"r²SCAN+rVV10": [12.3, "at once", "at once"], "rev-vdW-DF2": [12.8, "at once", "at once"], "optB88-vdW": [9.8, 11.3, 12.3], "HSE06-D3(BJ)": [11.4, 12.6, "at once"], "ωB97M-V": [11.7, 12.8, "at once"], "spread": [3.0, null, null]}}}, "other_reactions": [{"equation": "O–H* + Ru(tmm)(CO)₃ → O–Ru(CO)₃(tmm·H)*", "notes_on_the_results": {"doubts": ["At 250 °C its product mostly falls back."]}}]}}, "precursor_on_a_layer_with_one_molecule_missing": {"Cu(111)": {"note": "These take the layer as given, though r²SCAN+rVV10 doesn't show it to stay at 350 °C.", "cell": "1.48 nm², with 135 atoms in the slab and its layer, 2×2 k-points and a cutoff of 540 eV", "not_searched": ["No further reaction was searched, since in the learned potential the precursor reacts freely with the face itself."], "whole_molecule": {"held_by": "bonding of its C to the face's Cu and bonding of its Ru to the face's Cu", "shortest_distances_Å": {"its C to the face's Cu": 2.07}, "height_of_its_Ru_above_the_undisturbed_layer's_highest_heavy_atom_Å": -2.1, "bader_charge_of_the_bound_molecule_e": -0.79, "binding_energy_eV": {"r²SCAN+rVV10": -1.12, "rev-vdW-DF2": -0.5, "optB88-vdW": -0.56, "spread": "0.62 eV (55%)"}, "vibrations": "estimated", "desorption": {"log10_prefactor_per_second_at_250_C": 18.2, "log10_rate_constant_per_second": {"r²SCAN+rVV10": [5.6, 8.1, 9.7], "rev-vdW-DF2": ["at once", "at once", "at once"], "optB88-vdW": [12.4, "at once", "at once"]}}}, "fastest_reaction_by_r²SCAN+rVV10_at_250_C": {"equation": "Ru(tmm)(CO)₃ → Ru(tmm)(CO)₂* + CO*", "doubts": ["Some of these results are doubtful; see the notes after them."], "sort": "scission of its Ru–CO bond", "lengths_at_its_top_Å": {"Ru–C, parting": 2.52}, "reaction_energy_eV": {"r²SCAN+rVV10": -1.76, "rev-vdW-DF2": -1.21, "optB88-vdW": -1.32, "spread": "0.55 eV (31%)"}, "vibrations": "estimated", "log10_prefactor_per_second_at_250_C": 13.1, "notes_on_the_results": {"doubts": ["By r²SCAN+rVV10 at 250 °C its product mostly falls back, so its rate rests on the assumed further step, and would be higher if that is quicker, as when its parts move apart on the metal or one of them desorbs."]}}}, "SiOCH": "The cell holds one molecule, so this is the clean surface."}, "comparison": {"about": "These are calculated steps on ideal slabs, and no forecast of whether or where a film grows, even where the methods agree. A rule that we built on such steps called 22 of 50 published cases of selective deposition rightly (44%), where always saying “no selectivity” gets 25. What follows comes from the same states as the rates above. The precursor's uptake is how often an empty site gains it for at least a second. Where the bound molecule stays that long, every collision is assumed to count, less any that a calculated saddle before that state turns back. Otherwise it's the collisions times the chance of its likeliest reaction that leaves its central atom there. It has a range where a product can fall back or carry that atom off, or where the whole molecule, if it ignored its neighbours, would fill most sites but leaves within a second, as the further step that uses that state up takes a second or no time. Where r²SCAN+rVV10 has a by-product leave within that second, its calculated exit is the further step, and gives no range. By our own criterion the inhibitor stays where a lone molecule takes the layer's form within 100 s at 100 Pa, and then can't return to the gas within a second. A form that loses an H to a metal, or an acidic one to a bare metallic nitride's N or a metal's adsorbed O (whose hop to the metal is assumed), stays instead unless it's over 0.2 eV uphill in free energy, with that H adsorbed or gone as H₂ at 0.1 Pa, and always where we lack the H's energy. The layer is then taken to be complete, unless heat removes one of its molecules, or takes one over the top of a scission on a metal (other than a β hydrogen's), within a second, which may only thin it, and the precursor then has no rate. Nor has it where a form that wouldn't last crosses such a top, or loses one of two fragments other than H, sooner than it returns to the gas. Otherwise, where no form stays the surface is taken to be clean, though a few molecules may still break there, and where only another form does, whose layer wasn't calculated, the precursor has no rate. A layer is full by our own cut-off on what a further molecule gains, and a missing molecule's site is as it was before the inhibitor came. Further bonds, cross-links and reactions of a molecule's leftover ligands are left out, and only a few sorts of loss were searched. A form that has given off a by-product is assumed not to return, though on a hydroxylated oxide it might, by taking a neighbouring OH's proton.", "the_inhibitor's_fate": {"Cu(111)": {"r²SCAN+rVV10": ["stays", "stays", "is thinned by heat"], "rev-vdW-DF2": ["stays", "is thinned by heat", "stays in another form"], "optB88-vdW": ["stays", "stays", "stays in another form"]}, "SiOCH": {"note": "These leave out its decomposition, which has no calculated rate.", "r²SCAN+rVV10": ["doesn't stay", "doesn't stay", "doesn't stay"], "rev-vdW-DF2": ["doesn't stay", "doesn't stay", "doesn't stay"], "optB88-vdW": ["stays", "doesn't stay", "doesn't stay"], "HSE06-D3(BJ)": ["doesn't stay", "doesn't stay", "doesn't stay"], "ωB97M-V": ["doesn't stay", "doesn't stay", "doesn't stay"]}}, "log10_of_the_precursor's_uptake_on_Cu(111)_over_that_on_SiOCH": {"without the inhibitor": {"r²SCAN+rVV10": [10.9, "8.8 to 10.2", "5.8 to 11.0"], "rev-vdW-DF2": [6.0, "2.7 to 7.3", "0.8 to 8.3"], "optB88-vdW": ["3.1 to 5.0", "0.7 to 5.3", "-1.4 to 6.6"], "spread": [8.1, 7.2]}}, "at_250_C": {"the inhibitor": "By r²SCAN+rVV10, on Cu(111) the inhibitor stays, and on SiOCH it doesn't stay. On Cu(111) the full layer's last molecule desorbs in about 10^2 s. On Cu(111) a lone molecule also reacts with the face, which this layer of whole molecules leaves out. On Cu(111) no rate is given for the layer's loss by H₂. By rev-vdW-DF2, on Cu(111) it is thinned by heat.", "without the inhibitor": "By r²SCAN+rVV10, on Cu(111) the precursor is taken up by reacting (Ru(tmm)(CO)₃ → Ru(tmm)(CO)₂* + CO*), at very roughly 10^3 s⁻¹, or at about 10^4 s⁻¹ if the product of another path (Ru(tmm)(CO)₃ → Ru(CO)₃* + tmm*), which can fall back, is used up at once. On Cu(111) the top is approximate, so the rate is rough. On SiOCH the precursor is taken up by reacting (O–H* + Ru(tmm)(CO)₃ → O–Ru(CO)₃(tmm·H)*), at about 10^-6 s⁻¹. On SiOCH that reaction may have an easier way than the one that is given, so the rate may be too low. Its calculated uptake is at least tenfold faster on Cu(111) by r²SCAN+rVV10 and rev-vdW-DF2, but left undecided between the two by optB88-vdW."}}, "run_times": {"about": "Measured hours of all the calculations that this pair draws on, most of which other records share. A card is a GPU.", "programs": ["dft", "dft", "PET-MAD-S 1.6.0", "dft-python", "simple-dftd3 1.7"], "r²SCAN+rVV10": {"core_hours": 1761.02, "card_hours": 0.31}, "rev-vdW-DF2": {"core_hours": 236.59}, "optB88-vdW": {"core_hours": 242.82}, "HSE06-D3(BJ)": {"core_hours": 39.15, "card_hours": 0.05}, "ωB97M-V": {"core_hours": 243.99, "card_hours": 0.11}, "searches, and other runs": {"core_hours": 704.26, "card_hours": 0.19}}}